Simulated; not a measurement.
{"series": "Capture at the levels of Al_Si in orthorhombic Si₂N₂O", "what_changes": "the charge", "about": "These values are gathered from the members' own records, and the series may have further members that aren't given here. A pair of members is compared in the methods that have both. The methods disagree on it if two put it in opposite orders, each by more than any stated margin, and it's otherwise too close to tell if one is within that margin. Signs are counted likewise. A percentage is null where the mean size is within the margin. Agreement between methods doesn't show that they're right.", "quantities": [{"quantity": "the level above the valence band, in eV", "methods_and_checks": ["DFT, in supercells of 120 to 224 sites, with the screened hybrid HSE06, r²SCAN with 1/ε∞ of exact exchange (DD-r²SCAN), the middle-range hybrid HISS and plain r²SCAN. Each has its own band edges and its own curves, along the line between the two charges' minima. A small v is a vacancy. HSE06's levels passed their lab check, missing 55 measured ones, mostly in Si, Ge and GaN, by 0.13 eV on average (10% of the gap), while HISS's and r²SCAN's failed it. HSE06's differences within a host missed by 0.14 eV, nearly their own mean size, its only three in oxides were about 0.4 eV too shallow, and no gate oxide or silicon nitride was checked."], "members": [{"member": "(+1/0)", "note": "Its own record has further notes.", "HSE06": 0.04, "DD-r²SCAN": 0.89, "HISS": 0.46}, {"member": "(0/-1)", "HSE06": 0.76, "DD-r²SCAN": 1.65, "HISS": 1.23, "r²SCAN": 0.35}], "agreement": {"margin": 0.03, "all methods": {"on_each_member's_sign": {"agree": 2, "disagree": 0}, "on_each_pair's_order": {"disagree": 0}}, "DD-r²SCAN against HSE06": {"on_each_member's_sign": {"agree": 2, "disagree": 0}, "on_each_pair's_order": {"disagree": 0}, "mean_difference": 0.87, "mean_absolute_difference_as_percent_of_the_mean_size": 217.5, "mean_absolute_difference_in_changes_between_members_as_percent_of_their_mean_size": 5.6}, "HISS against HSE06": {"on_each_member's_sign": {"agree": 2, "disagree": 0}, "on_each_pair's_order": {"disagree": 0}, "mean_difference": 0.445, "mean_absolute_difference_as_percent_of_the_mean_size": 111.2, "mean_absolute_difference_in_changes_between_members_as_percent_of_their_mean_size": 6.9}}}, {"quantity": "the mean of the two charges' relaxation energies, in eV", "methods_and_checks": ["DFT, in supercells of 120 to 224 sites, with the screened hybrid HSE06, r²SCAN with 1/ε∞ of exact exchange (DD-r²SCAN), the middle-range hybrid HISS and plain r²SCAN. Each has its own band edges and its own curves, along the line between the two charges' minima. A small v is a vacancy. These missed their lab check: 20 in HSE06, mostly in GaN, were too large by 0.17 eV on average (53% of their mean), as an offset and not a factor, though changes within a host were good to 28%."], "members": [{"member": "(+1/0)", "note": "Its own record has further notes. HSE06's, DD-r²SCAN's and HISS's rest on an extended curve.", "HSE06": 0.84, "DD-r²SCAN": 1.11, "HISS": 1.14}, {"member": "(0/-1)", "note": "HSE06's and r²SCAN's rest on an extended curve.", "HSE06": 0.87, "DD-r²SCAN": 1.12, "HISS": 1.14, "r²SCAN": 0.37}], "agreement": {"margin": 0.03, "all methods": {"on_each_member's_sign": {"agree": 2, "disagree": 0}, "on_each_pair's_order": {"agree": 0, "disagree": 0}}, "DD-r²SCAN against HSE06": {"on_each_member's_sign": {"agree": 2, "disagree": 0}, "on_each_pair's_order": {"agree": 0, "disagree": 0}, "mean_difference": 0.26, "mean_absolute_difference_as_percent_of_the_mean_size": 30.4, "mean_absolute_difference_in_changes_between_members_as_percent_of_their_mean_size": 66.7}, "HISS against HSE06": {"on_each_member's_sign": {"agree": 2, "disagree": 0}, "on_each_pair's_order": {"agree": 0, "disagree": 0}, "mean_difference": 0.285, "mean_absolute_difference_as_percent_of_the_mean_size": 33.3, "mean_absolute_difference_in_changes_between_members_as_percent_of_their_mean_size": 100.0}}}, {"quantity": "the classical barrier to capturing a hole, in eV, where the level is in the gap and the curves give one under 2.5", "methods_and_checks": ["DFT, in supercells of 120 to 224 sites, with the screened hybrid HSE06, r²SCAN with 1/ε∞ of exact exchange (DD-r²SCAN), the middle-range hybrid HISS and plain r²SCAN. Each has its own band edges and its own curves, along the line between the two charges' minima. A small v is a vacancy. These missed their lab check: half of 16 in HSE06 were 0.12 to 2.3 eV where the measured activation energy is under 0.09, so a high one doesn't show that the real capture is slow."], "members": [{"member": "(+1/0)", "note": "Its own record has further notes. HSE06's and DD-r²SCAN's rest on an extended curve.", "DD-r²SCAN": 0.01}, {"member": "(0/-1)", "note": "HSE06's, DD-r²SCAN's, HISS's and r²SCAN's rest on an extended curve.", "HSE06": 0.0, "DD-r²SCAN": 0.09, "HISS": 0.0, "r²SCAN": 0.0}]}]}